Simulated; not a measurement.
{"formula": "PbTe", "space_group": "Fm-3m", "property": "effective masses", "method": {"name": "r²SCAN+rVV10 without spin–orbit coupling or phonons, as the bare bands' conductivity masses, averaged over each edge's carriers at 300 K", "program": "The DFT code and BoltzTraP2 26.3.1", "known_error": "In our tests on two lead chalcogenides, of whose gaps spin–orbit coupling takes much, masses without it were about four times the measured ones or more."}, "notes": ["The distance to the next band is the least at one k-point, among the states within 0.1 eV of the edge.", "The remaining notes are on the crystal's structure and ground state.", "The ground state's two gaps alone don't show whether spin–orbit coupling has inverted the bands.", "Without spin–orbit coupling, the gap in r²SCAN+rVV10 of a compound of Pb, Bi or Po can be far wider than the real one, as it is in PbTe and Bi₂Te₃.", "With spin–orbit coupling a gap in r²SCAN+rVV10 is usually too narrow, unless the bands are inverted, so it needn't be nearer the real one than the gap without."], "caution": "Some of these results are doubtful; see the notes after them.", "values": {"electron_mass_mₑ": 0.19, "electron_density_of_states_mass_mₑ": 0.48, "effective_density_of_conduction_states_at_300_K_per_cm3": 8.4e+18, "conduction_bottom_at": "L", "distance_to_the_next_conduction_band_eV": 0.35, "hole_mass_mₑ": 0.14, "hole_density_of_states_mass_mₑ": 0.45, "effective_density_of_valence_states_at_300_K_per_cm3": 7.5e+18, "valence_top_at": "L", "distance_to_the_next_valence_band_eV": 0.87}, "measured": ["The measured electron mass is 0.024 mₑ, the transverse mass, at 4 K (quoted by Egerton, thesis, 1968).", "The measured hole mass is 0.022 ± 0.003 mₑ, the transverse mass, at 4 K (quoted by Egerton, thesis, 1968).", "A mass that is measured cold, with few carriers, is for the band's edge, and in a polar crystal is raised by phonons, unless it has been corrected for that. A light band usually flattens away from its edge, so a mean over warm carriers is somewhat heavier.", "Measured: electron mass 0.21 m_e (halite, density-of-states).", "Measured: hole mass 0.2 m_e (halite, 300 K).", "Measured: hole mass 0.14 m_e (halite, density-of-states).", "Measured: hole mass 0.2 m_e (rock salt)."], "structure": {"cell": {"a": 6.49}, "sites": [["Pb", "4a", 0, 0, 0], ["Te", "4b", 0.5, 0.5, 0.5]], "relaxed_in": "r²SCAN+rVV10", "starting_structure": "a guess, made by putting other elements into a known structure and scaling its cell"}, "ground_state": {"method": "r²SCAN+rVV10", "program": "dft", "energy_above_hull_meV_per_atom": 0, "magnetic_order": "none"}, "notes_on_the_results": {"notes": ["Spin–orbit coupling, which is left out, takes much of HSE06's gap, so the real masses may be far from these, and even several times lighter.", "Spin–orbit coupling may invert these bands, which would make these masses false.", "The remaining notes are on the crystal's structure and ground state.", "The crystal's relaxation began in space group R3m with 2 atoms in the primitive cell, and ended within 0.03 Å of the higher symmetry of space group Fm-3m.", "The crystal's strongest bonds, judged by their lengths, formed layers before its relaxation, and now form a three-dimensional network."]}, "run_times": {"this_property": ["r²SCAN+rVV10 single point with band energies, 6 runs (2 atoms, 5×5×5 k-mesh): from 6 s (bands at 35 k-points) to 8 s (bands at 320 k-points) on 4 vCPUs (AMD EPYC), summing to 42 s.", "BoltzTraP2, band interpolation and Boltzmann transport (2 atoms, 4 bands, 675 irreducible k-points): 41 s on 4 vCPUs (AMD EPYC).", "Together these used 5.5 vCPU-minutes."]}}